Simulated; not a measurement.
{"formula": "SrGeRuO5", "space_group": "C2/c", "property": "Bader charges", "method": {"name": "r²SCAN, with Bader's analysis of the density", "program": "our DFT code", "known_error": "In our tests on over 100 crystals, our DFT code's and VASP's mean charges of an element differed by 0.01 e in the median, and by about 0.3 e at most, in perchlorates, where our DFT code's match a calculation with all the electrons."}, "notes": ["Sites are numbered by element in the order of the structure's list, and are given only where an element's atoms differ by 0.05 e or more.", "A Bader charge is not an oxidation state: in a salt it's usually smaller, and in an alloy it also counts how the atoms share the space.", "Our own script averages the atoms' charges, and gives any maximum of the density on a bond between two like atoms of a non-metal or metalloid to those atoms.", "The remaining notes are on the crystal's structure and ground state.", "r²SCAN can choose the wrong magnetic order, or give one to a crystal that really has none."], "caution": "The crystal's structure or ground state is in some doubt; see the notes after the results.", "structure": {"cell": {"a": 6.83, "b": 9.164, "c": 7.175, "beta": 113.78}, "sites": [["Sr", "4e", 0, 0.3362, 0.25], ["Ge", "4e", 0, 0.6902, 0.25], ["Ru", "4a", 0, 0, 0], ["O", "4e", 0, 0.0543, 0.25], ["O", "8f", 0.1064, 0.2061, 0.6067], ["O", "8f", 0.1878, 0.4298, 0.9231]], "relaxed_in": "r²SCAN", "starting_structure": "a calculated one from the Alexandria database"}, "values": {"mean_charges_e": {"Sr": 1.66, "Ge": 2.43, "Ru": 1.91, "O": -1.2}, "charges_of_unlike_sites_e": {"O1": -0.98, "O2": -1.25, "O3": -1.26}, "mean_basin_volumes_Å3": {"Sr": 16.2, "Ge": 7.9, "Ru": 10.9, "O": 13.6}}, "ground_state": {"method": "r²SCAN", "program": "our DFT code", "energy_above_hull_meV_per_atom": 18, "magnetic_order": "antiferromagnetic"}, "notes_on_the_results": {"notes": ["The remaining notes are on the crystal's structure and ground state.", "Without a U, the gap in r²SCAN of a compound with moments on an open d shell can be several times too narrow.", "The ground state leaves out spin–orbit coupling, which is strong on Ru, and can change or remove the moments, and with them the order and any gap."]}, "run_times": {"this_property": ["Our DFT code, r²SCAN single point with Bader charges (32 atoms, 96 k-points, spin-polarised): 48 s on 16 vCPUs (AMD EPYC)."]}}